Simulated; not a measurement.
{"formula": "Na5Al3F14", "space_group": "P4/mnc", "property": "electric field gradients and quadrupole couplings", "method": {"name": "r²SCAN", "program": "dft", "known_error": "In our tests on 74 crystals, 83 quadrupole couplings of various elements lay typically 10% from the measured ones, and within 25% four times in five, though small ones can be far off."}, "notes": ["The gradients are for atoms at rest. Vzz is the tensor's principal value of largest size. A coupling is the size of eQVzz/h, for the isotope's tabulated quadrupole moment Q (Stone, IAEA, INDC(NDS)-0833, 2021). A site's number counts its element's sites in the structure's order.", "The remaining notes are on the crystal's structure and ground state.", "The gap of a halide in r²SCAN is typically 25 to 35% too narrow, by our tests."], "structure": {"cell": {"a": 6.952, "c": 10.375}, "sites": [["Na", "2a", 0, 0, 0], ["Na", "8g", 0.2199, 0.7199, 0.25], ["Al", "2b", 0, 0, 0.5], ["Al", "4c", 0, 0.5, 0], ["F", "4e", 0, 0, 0.3272], ["F", "8h", 0.2522, 0.5735, 0], ["F", "16i", 0.0413, 0.3197, 0.1207]], "relaxed_in": "r²SCAN", "starting_structure": "a measured one from the Crystallography Open Database"}, "values": {"sites": {"Na1": {"Vzz_1e21_V_per_m2": 0.48, "asymmetry": 0.0, "isotope": "23Na", "quadrupole_coupling_size_MHz": 1.2, "highest_NQR_line_MHz": 0.599}, "Na2": {"Vzz_1e21_V_per_m2": 1.57, "asymmetry": 0.13, "isotope": "23Na", "quadrupole_coupling_size_MHz": 3.94, "highest_NQR_line_MHz": 1.97}, "Al1": {"Vzz_1e21_V_per_m2": -1.41, "asymmetry": 0.0, "Vzz_axis": "along c (towards a neighbouring F)", "isotope": "27Al", "quadrupole_coupling_size_MHz": 4.98, "highest_NQR_line_MHz": 1.49}, "Al2": {"Vzz_1e21_V_per_m2": 1.8, "asymmetry": 0.17, "Vzz_axis": "at right angles to c (towards a neighbouring F)", "isotope": "27Al", "quadrupole_coupling_size_MHz": 6.39, "highest_NQR_line_MHz": 1.91}, "F1": {"Vzz_1e21_V_per_m2": 5.57, "asymmetry": 0.0}, "F2": {"Vzz_1e21_V_per_m2": 9.74, "asymmetry": 0.06}, "F3": {"Vzz_1e21_V_per_m2": 6.23, "asymmetry": 0.11}}}, "ground_state": {"method": "r²SCAN", "program": "dft", "energy_above_hull_meV_per_atom": 0, "magnetic_order": "none"}, "notes_on_the_results": {"notes": ["By Löwdin's projections, Al1's p orbital along the axis of Vzz holds 0.37 electrons, and the two across it 0.37 each on average; Al2's p orbital along the axis of Vzz holds 0.37 electrons, and the two across it 0.38 each on average. These counts move charge from anions to cations, so they compare only between sites with like neighbours, and to about 0.03 electron. In our tests an imbalance of under 0.2 electron followed the gradient poorly."]}, "run_times": {"this_property": ["r²SCAN single point with electric field gradients (44 atoms, 72 k-points): 12 s on 16 vCPUs (AMD EPYC).", "r²SCAN single point (44 atoms, 72 k-points): 14 s on 16 vCPUs (AMD EPYC).", "Together these used 6.9 vCPU-minutes."]}}